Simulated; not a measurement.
{"formula": "NaErS2", "space_group": "R-3m", "property": "point defect", "of": {"defect": "Mg on Er's site"}, "method": {"name": "r²SCAN supercell at one k-point, searched from several starting structures in PBEsol, corrected for its size, and set against HSE06's band edges", "program": "VASP 6.6.1, with our DFT code for the band edges and the permittivity, and pydefect 0.10.1 for the correction", "known_error": "Twenty-four acceptors' levels were 0.26 eV from measured ones on average, and mostly too deep, and localised holes were up to 0.8 eV too deep; formation energies were 0.5 eV off for Schottky and Frenkel pairs, nearly all in halides, and a like calculation of neutral oxygen vacancies was 0.8 eV off."}, "notes": ["Charges from +1 to −1 were calculated, in a supercell of 48 atoms whose images lie 10.5 Å apart. There, at one mean-value k-point, away from Γ, VASP relaxed nine defect structures with PBEsol, and then, with r²SCAN, the best at each charge that the defect held. A relaxation stops, often at its first step in the second functional, once it is predicted to gain under 4 meV more in the first or 8 meV in the second, and that gain is counted. One that runs out of steps may have up to 50 meV left. The size correction (after Kumagai and Oba) uses a static permittivity of 8.4 to 14.3 by axis.", "Aligned by the mean electrostatic potential, HSE06's valence-band top lies 0.37 eV below r²SCAN's, and its conduction-band bottom 0.16 eV above r²SCAN's, whose gap is 2.72 eV with the supercell's settings. The 4f electrons of Er are held in the core, so any band edge, level or trapping that they would bring is left out. Unless it is said below, a deep level stays put while those edges move, so its depth changes by that edge's shift.", "The remaining notes are on the crystal's structure and ground state.", "Er is calculated as trivalent, with its 4f electrons held in the core, so their moment and levels are left out. Its PAW file is pslibrary's, regenerated with an added f projector that was set by agreement with VASP.", "The gap in r²SCAN is usually too narrow, but the 4f levels that are left out, above all Pr's and Tb's, can really lie inside a wide gap, and make the real one narrower still."], "caution": "Some of these results are doubtful; see the notes after them.", "values": {"host_band_gap_eV": 3.25, "stable_charges": [1, 0, -1], "transition_levels": [{"charges": "+1/0", "above_valence_band_eV": null, "below_conduction_band_eV": null}, {"charges": "0/-1", "above_valence_band_eV": 0.5, "below_conduction_band_eV": 2.75, "kind": "hole localised at the defect"}], "formation_energy_with_fermi_level_at_valence_band_top_eV": {"+1": 0.75, "0": 1.0, "-1": 1.5}, "formation_energy_with_fermi_level_in_mid_gap_eV": -0.13, "growth_for_these_energies": {"favours_the_defect": "most", "chemical_potentials_from_elements_at_0_K_eV": {"Mg": -3.24, "Er": -6.49}, "in_equilibrium_with": ["solid MgS from the Materials Project", "solid NaS₂ from the Materials Project", "solid Na₂Mg₂S₃ from OQMD"]}, "unpaired_electrons_outside_4f_shells": {"+1": 0, "0": 1, "-1": 0}, "capture_of_a_carrier": {"charge_before": 0, "captures": "electron", "zero_phonon_line_eV": 2.75, "relaxation_energy_eV": 0.71, "mean_phonon_energy_meV": 26, "huang_rhys_factor": 27.6, "classical_barrier_to_nonradiative_capture_eV": 1.46, "emission_peak_if_radiative_eV": 2.04, "emission_width_at_300_K_eV": 0.47}}, "structure": {"cell": {"a": 3.931, "c": 19.821}, "sites": [["Na", "3a", 0, 0, 0], ["Er", "3b", 0, 0, 0.5], ["S", "6c", 0, 0, 0.2421]], "relaxed_in": "r²SCAN", "starting_structure": "a measured one from the Crystallography Open Database"}, "ground_state": {"method": "r²SCAN", "program": "our DFT code", "energy_above_hull_meV_per_atom": 0, "magnetic_order_without_4f_moments": "none"}, "notes_on_the_results": {"notes": ["The level (+1/0) isn't settled, since if the localised hole comes out too deep, it comes out too near the valence band. The crossing (+1/−1) doesn't depend on that, and lies 0.38 eV above the valence-band top. At the level (0/−1) the hole is localised on a pair of S that were 3.73 Å apart. Its energy is taken from the orbital that it empties, in the distorted cell with that orbital filled, since r²SCAN would spread it out, and moves with the valence-band top from r²SCAN to HSE06.", "At a charge of −1, it has 6 S at 2.70 Å, where Er had 6 S at 2.72 Å. At a charge of +1, it has 6 S at 2.46 to 2.78 Å, where Er had 6 S at 2.72 Å, and lies 0.5 Å off the site, and 2 S atoms have moved 0.8 Å towards the defect's site, and two S have formed a bond of 2.16 Å. At a charge of 0 the defect has the localised hole. It is shared by two S, which close from 3.73 to 3.34 Å and hold 37% and 35% of its orbital.", "At a charge of 0 the defect can capture an electron from the conduction-band bottom, which frees 2.75 eV. The atoms then move, by 3.3 amu^½ Å in mass-weighted distance, and give 0.71 eV to phonons, so the emission peaks at 2.04 eV. Of that relaxation, 0.23 eV is the correction for the cell's size, mostly for the ions' polarisation beyond it. The motion and its forces are only those within the cell. By the forces that set off that motion, the phonons' mean energy is 26 meV, and so the Huang–Rhys factor is 28. That makes the band 0.32 eV wide at half its height in the cold, and 0.47 eV at 300 K. The two states' parabolas cross 1.5 eV up, which is the classical barrier to capture without light. Any error in HSE06's gap passes into these energies. Stiff modes rule the phonons' mean energy, so the Huang–Rhys factor is a lower bound. In our tests in GaN, this method's emission peaks were 0.15 to 0.9 eV too low.", "These numbers aren't settled, and are only for information. Counted from the valence-band top, the runs put the level (+1/0) at 0.25 eV.", "With the Fermi level less than 1.76 eV below the conduction-band bottom its energy is below zero, so it would form until it had pushed the Fermi level back.", "The charge 0 is stable by only 0.12 eV, which is within this method's error, so it may not be stable at all. This Mg has no valence electron left to give once the defect's charge is −1, so at +1 the further holes are on the host's atoms. Only the nearest neighbours are listed, so longer bonds may be left out. HSE06 often makes so wide a gap too narrow, by a few tenths of an eV or, in the widest, by over 2 eV, so levels may lie further from one edge or both than is given, and one just inside the true gap may be missed. The edges' error also passes into the formation energies of charged states, and of those with a shallow or localised carrier.", "The remaining notes are on the crystal's structure and ground state.", "Learned potentials relaxed some other structures of this formula and put them higher, and DFT didn't calculate them, so one may still be lower."]}, "run_times": {"this_property": ["Our DFT code, r²SCAN single point (4 atoms, 108 k-points): 6 s on 4 vCPUs (Intel Xeon).", "Our DFT code, HSE06 single point with band energies (4 atoms, 108 k-points, bands at 1 k-point): 15 s on 16 vCPUs (Intel Xeon).", "Our DFT code, r²SCAN single point with band energies (4 atoms, 256 k-points, bands at 4 k-points): 7 s on 4 vCPUs (Intel Xeon).", "Our DFT code, r²SCAN DFPT Γ-point phonons, permittivity and Born charges with their ground state (4 atoms, 108 k-points, 256-point k-mesh for the field's response in a reduced basis, 400-point k-mesh for the sum of the electric susceptibility): 86 s on 4 vCPUs (AMD EPYC).", "pydefect, finite-size charge corrections, 12 runs: 2 to 4 s each on 4 vCPUs (AMD EPYC), summing to 31 s.", "Its runs, timed or not, include those on the perfect crystal, and any on an element, but not those behind its hull of competing phases."]}}